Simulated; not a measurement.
{"material": "amorphous In₅₆Sn₄₄ oxide", "family": "amorphous oxide semiconductors", "design": {"base": "In", "second": "Sn", "second_percent": 44, "third": null, "third_percent": 0, "fourth": null, "fourth_percent": 0}, "nominal_atomic_percent": {"In": 20.59, "O": 63.24, "Sn": 16.18}, "method": "One cell of this glass, which learned potentials quenched from the melt and DFT then relaxed. One cell's values scatter about the glass's. Springs kept the hot anions from pairing. So fast a quench leaves more disorder than a real glass has, and the composition may really crystallise or unmix. VASP then calculated the cells in r²SCAN+rVV10 at one k-point, without spin. A cell counts as relaxed if no force is over 0.15 eV/Å. A learned potential proposes how the ions follow a strain or a field, and directions in which it slides are pinned. That can leave one cell's modulus a fifth too high. The moduli are Voigt's averages, an upper bound. Neighbours are counted within 1.32 times the cation's usual distance to its three nearest anions, and their means are over the cations. The mean bond length averages each kind of bond's median. The formation energy is from the elements' crystals and molecules, whose runs had their own cutoff and k-meshes, with no correction. The electrons' responses are plain r²SCAN's. ε∞ is from our DFT code, by perturbation theory on a 3×3×3 mesh, with the cells as VASP had relaxed them. The ions' part of κ is VASP's, with Born charges from a finite field at one k-point. The spectrum is VASP's, of independent electrons on a 3×3×3 mesh, with the empty bands raised by HSE06's shift. Tauc's line is fitted where α is 30,000 to 200,000 per cm, and no gap is given where it ends well below the cells' lowest transitions. The index is at 633 nm, from our DFT code's ε∞, with that spectrum's dispersion.", "check_against_measurements": {"summary": "Against measurements on dense films and bulk glasses of oxides and oxynitrides, this method's mean error, and its root-mean-square error in a change, were: density 1% low and 5% (45 cases); Young's modulus 18% low and 21% (29 cases); index 1% high and 3% (34 cases); dielectric constant κ 3% low and 37% (76 cases); Tauc gap 13% low and 23% (31 cases, and 1 with no value). Over amorphous materials of all sorts, they were 1% high and 2% for 50 bond lengths, and 1% high and 13% for 53 coordination numbers. No formation energy or thermal conductivity was compared. Those cases had ε∞ from VASP's finite field at one k-point, so the index and κ with our DFT code's ε∞ haven't been compared with measurements.", "properties": {"density": {"bar": "met", "least_change_taken_as_resolved": "12%"}, "Young's modulus": {"bar": "missed, with an error in a change of 21% (23% among films), against a bar of 11% and 64% for predicting no change", "least_change_taken_as_resolved": "26%"}, "refractive index": {"bar": "missed, with an error in a change of 4.1% among films, against a bar of 3.5% and 19% for predicting no change", "least_change_taken_as_resolved": "7%"}, "dielectric constant κ": {"bar": "missed, with an error in a change of 37% (45% among films), against a bar of 15% and 90% for predicting no change", "least_change_taken_as_resolved": "57%"}, "mean bond length": {"bar": "missed, with an error in a change of 2.7% among films, against a bar of 2% and 22% for predicting no change", "least_change_taken_as_resolved": "4%"}, "mean coordination number": {"bar": "missed, with an error in a change of 13% (15% among films), against a bar of 10% and 69% for predicting no change", "least_change_taken_as_resolved": "17%"}}}, "atoms_in_the_cell": {"In": 22, "O": 65, "Sn": 16}, "density_g_per_cm3": 6.732, "youngs_modulus_gpa": 116.56, "mean_coordination": 5.658, "mean_bond_length_angstrom": 2.112, "formation_energy_ev_per_atom": -1.767, "static_dielectric_constant": 14.493, "refractive_index": 2.169, "bulk_modulus_gpa": 112.893, "shear_modulus_gpa": 43.888, "electronic_dielectric_constant": 4.415, "hse06_gap_between_levels_at_gamma_ev": 2.151, "failures": [], "structure_from_the_learned_potential": {"cubic_cell_side_angstrom": 11.052, "positions_angstrom": {"In": [[6.527, 3.095, 4.052], [11.006, 7.007, 7.477], [3.242, 5.915, 7.341], [1.654, 7.21, 4.556], [3.941, 3.124, 1.556], [4.482, 0.475, 9.919], [5.659, 6.836, 1.712], [7.864, 7.03, 10.324], [4.674, 10.589, 1.824], [9.338, 1.475, 6.066], [1.411, 9.521, 2.146], [9.149, 7.857, 2.571], [0.306, 4.056, 3.495], [9.001, 4.81, 1.596], [9.259, 4.2, 9.174], [8.739, 6.135, 5.23], [2.409, 1.042, 4.298], [6.909, 4.189, 7.134], [2.791, 9.879, 6.746], [7.876, 1.246, 8.982], [8.501, 9.109, 7.685], [9.486, 10.52, 0.641]], "O": [[6.488, 0.776, 10.456], [8.661, 1.189, 1.542], [4.969, 10.42, 8.011], [5.895, 2.05, 6.055], [0.427, 6.275, 1.226], [6.148, 1.099, 2.386], [1.248, 5.671, 6.428], [7.339, 3.696, 2.157], [10.563, 3.365, 1.718], [7.876, 7.712, 4.184], [2.952, 10.621, 2.99], [8.161, 1.969, 4.411], [4.527, 9.479, 5.548], [3.349, 4.832, 9.234], [9.591, 7.64, 8.951], [6.714, 8.369, 6.523], [10.847, 3.034, 5.178], [5.537, 3.31, 8.368], [6.68, 10.42, 4.541], [7.065, 8.678, 9.234], [9.505, 5.624, 10.718], [4.056, 5.313, 1.98], [1.02, 8.951, 0.141], [10.893, 1.815, 7.48], [9.517, 11.036, 9.687], [2.531, 7.839, 2.74], [3.75, 1.19, 0.807], [3.409, 1.82, 8.855], [2.19, 3.295, 7.323], [0.004, 8.559, 3.584], [4.311, 4.385, 6.09], [7.4, 5.203, 8.973], [1.204, 7.178, 9.173], [10.294, 10.206, 7.297], [7.786, 6.584, 1.495], [8.45, 2.781, 7.612], [9.838, 5.63, 3.469], [1.301, 10.832, 5.454], [0.247, 0.164, 1.588], [4.043, 9.731, 10.832], [5.834, 6.539, 10.734], [3.468, 8.165, 8.121], [3.261, 7.085, 0.007], [0.312, 4.222, 8.922], [5.473, 3.487, 0.133], [8.379, 9.756, 2.251], [2.127, 3.55, 0.447], [9.566, 10.949, 4.663], [5.523, 8.804, 2.502], [5.262, 6.243, 8.001], [3.615, 0.907, 6.028], [9.713, 5.206, 7.006], [1.876, 10.244, 8.684], [1.817, 2.448, 2.913], [5.569, 6.476, 3.81], [9.636, 7.935, 6.132], [8.374, 2.782, 10.409], [7.231, 4.71, 5.241], [9.468, 8.366, 0.469], [3.511, 6.795, 5.412], [1.226, 8.383, 6.23], [4.504, 3.314, 3.605], [1.975, 5.318, 3.551], [7.659, 0.067, 7.219], [0.863, 1.659, 10.148]], "Sn": [[5.371, 4.903, 9.679], [2.352, 6.26, 1.514], [5.998, 8.41, 4.495], [2.592, 8.604, 9.951], [2.069, 3.269, 9.457], [5.784, 0.013, 6.218], [10.772, 9.567, 5.395], [8.001, 0.313, 3.302], [0.207, 0.297, 8.705], [4.053, 5.225, 4.235], [0.865, 2.006, 1.122], [10.872, 7.264, 10.63], [7.046, 2.213, 0.795], [5.481, 8.275, 8.094], [4.104, 2.61, 7.049], [0.312, 3.864, 6.892]]}}, "structure_relaxed_by_dft": {"cubic_cell_side_angstrom": 11.047, "positions_angstrom": {"In": [[6.518, 3.092, 4.049], [11.0, 7.003, 7.465], [3.241, 5.935, 7.332], [1.642, 7.191, 4.543], [3.943, 3.119, 1.556], [4.476, 0.471, 9.913], [5.66, 6.833, 1.717], [7.86, 7.028, 10.327], [4.668, 10.586, 1.823], [9.321, 1.491, 6.057], [1.417, 9.512, 2.144], [9.152, 7.84, 2.572], [0.303, 4.05, 3.497], [8.993, 4.801, 1.59], [9.253, 4.198, 9.172], [8.717, 6.139, 5.226], [2.412, 1.047, 4.298], [6.902, 4.21, 7.138], [2.785, 9.866, 6.728], [7.873, 1.253, 8.977], [8.507, 9.107, 7.687], [9.486, 10.511, 0.644]], "O": [[6.482, 0.781, 10.452], [8.653, 1.184, 1.544], [4.995, 10.423, 8.019], [5.887, 2.049, 6.058], [0.426, 6.268, 1.219], [6.134, 1.104, 2.387], [1.244, 5.66, 6.411], [7.324, 3.705, 2.156], [10.552, 3.36, 1.714], [7.866, 7.716, 4.18], [2.956, 10.606, 3.002], [8.154, 1.973, 4.403], [4.533, 9.471, 5.561], [3.344, 4.836, 9.214], [9.59, 7.635, 8.942], [6.722, 8.358, 6.528], [10.842, 3.018, 5.175], [5.536, 3.313, 8.366], [6.668, 10.421, 4.534], [7.071, 8.677, 9.24], [9.508, 5.622, 10.713], [4.068, 5.308, 1.98], [1.013, 8.951, 0.131], [10.862, 1.816, 7.492], [9.512, 11.033, 9.683], [2.523, 7.818, 2.724], [3.726, 1.189, 0.799], [3.415, 1.836, 8.866], [2.171, 3.261, 7.31], [0.005, 8.555, 3.58], [4.282, 4.381, 6.089], [7.398, 5.208, 8.988], [1.208, 7.175, 9.155], [10.314, 10.175, 7.311], [7.778, 6.572, 1.497], [8.433, 2.792, 7.608], [9.836, 5.633, 3.47], [1.295, 10.831, 5.445], [0.259, 0.165, 1.58], [4.045, 9.715, 10.83], [5.821, 6.553, 10.727], [3.474, 8.163, 8.115], [3.248, 7.066, 11.039], [0.312, 4.231, 8.919], [5.469, 3.489, 0.129], [8.387, 9.741, 2.257], [2.125, 3.575, 0.449], [9.555, 10.941, 4.671], [5.509, 8.8, 2.501], [5.276, 6.24, 7.982], [3.608, 0.904, 6.03], [9.701, 5.201, 6.994], [1.894, 10.249, 8.679], [1.814, 2.447, 2.912], [5.578, 6.467, 3.817], [9.631, 7.931, 6.121], [8.383, 2.781, 10.418], [7.216, 4.71, 5.237], [9.463, 8.357, 0.466], [3.506, 6.803, 5.397], [1.231, 8.371, 6.22], [4.492, 3.303, 3.611], [1.979, 5.297, 3.547], [7.672, 0.069, 7.209], [0.866, 1.661, 10.145]], "Sn": [[5.364, 4.908, 9.679], [2.353, 6.228, 1.504], [5.99, 8.407, 4.495], [2.592, 8.599, 9.944], [2.065, 3.275, 9.452], [5.793, 0.017, 6.22], [10.768, 9.563, 5.394], [7.999, 0.307, 3.3], [0.213, 0.294, 8.705], [4.058, 5.222, 4.236], [0.868, 2.011, 1.122], [10.869, 7.255, 10.617], [7.043, 2.214, 0.797], [5.49, 8.272, 8.1], [4.098, 2.608, 7.053], [0.307, 3.859, 6.888]]}}, "run_times": ["melt and quench on the learned potential PET-MAD-S 1.6, 3 runs (98 atoms): 7,139 to 14,833 s each on 4 vCPUs (Intel Xeon).", "r²SCAN response to a field in our DFT code, 4 runs (98 to 103 atoms): 30 to 37 s each on one H100."]}